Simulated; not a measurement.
{"material": "amorphous SiO₂/largely crystalline HfO₂ with an oxide layer of 50% Tc and 50% Y, at 3.6×10¹⁴ cations/cm²", "family": "thinner and thicker dipole layers between amorphous silica and largely crystalline hafnia", "design": {"dopant": "Tc", "codopant": "Y", "share": 50, "cations": 4}, "added_cations_1e14_per_cm2": {"Tc": 1.81, "Y": 1.81}, "method": "Learned potentials made this structure. NEP89 quenched the two films, and PET-MAD relaxed them, and then, with every mass set to 25 u, melted the middle of the stack at 5000 K, held it at 3200 K for 4.5 ps, cooled it to 1400 K in 9 ps and then to 100 K, and relaxed it. r²SCAN at 500 eV (PAW, Γ point, dipole correction) then relaxed it for up to 12 steps, towards 0.12 eV/Å. Atoms tagged 0 stayed where the potentials put them, and those tagged 2 moved as one body. The undoped stacks' and crystalline oxides' values were calculated beforehand in the DFT code, with the same PAW files. A threshold shift is the vacuum step of a blank, which is the same stack with a layer of HfO₂, less this stack's. In trials with Tc alone, at eight cations a cell, no chain of bonds joined the silica to the hafnia in 8 of 11 cells. The shift of such a cell is that of two separate faces with the oxide between them, and not of a bonded gate stack. The blank's layer has as many cations as this one. What HSE06 adds to the blank is taken from a blank with eight. No cell was tested for whether bonds still join the silica to the hafnia.", "check_against_measurements": "At this dose the method failed its check. With La, Al and Y, mean shifts from the blank were 0.165 V off, where predicting no shift gives 0.166, though the three came out in the measured order. From the stack with no layer, which wasn't the check's zero, they were 0.05 V off. The measured values were interpolated or scaled from other doses, and the other elements and quantities are unchecked at this one. No measured shift was compared for Tc. Measured with Y alone, in other stacks: −0.14 V for 0.1 nm of its oxide, and −0.22 V for 0.7 nm (Zheng et al., IEEE Transactions on Electron Devices, 2022).", "limits": "There is no silicon channel, gate metal or fixed charge, and the layer was put at the interface by hand. The potentials have no explicit long-range electrostatics. PET-MAD's energies favour large dipoles more than r²SCAN's do, so it probably exaggerates differences between layers. The slab's free faces can set its gap. The melt's height is fixed by an assumed volume for each oxide, which the added thickness mostly repeats.", "note": "This is one small glass. Its step scatters from glass to glass by 0.6 to 1.2 V, depending on the layer, so only the mean of many is a prediction. A state's shares are as the DFT code divides it among the atoms, and another division would give other shares.", "zero_of_the_shifts": "The blank only adds HfO₂ to HfO₂, which should shift nothing, yet its vacuum step lies 0.21 ± 0.05 V from that of the stack with no layer, for an unknown cause. So the zero of these shifts is unsure by about that much, and those from the blank were mostly more negative than the measured ones.", "threshold_shift_of_all_cells_V": {"mean": -0.266, "standard_error": 0.083, "cells": 114, "mean_from_the_stack_with_no_layer": -0.044}, "r2SCAN": {"vacuum_step_hafnia_less_silica_eV": -0.498, "slab_gap_eV": 0.925, "highest_filled_state_shares": {"O": 0.95, "Si": 0.0, "Hf": 0.05, "Tc": 0.0, "Y": 0.0}, "lowest_empty_state_shares": {"O": 0.49, "Si": 0.01, "Hf": 0.02, "Tc": 0.48, "Y": 0.0}, "threshold_shift_V": -0.949, "largest_force_left_eV_per_angstrom": 0.095, "dopants": {"Tc": {"effective_coordination_number": 4.08, "oxygen_bond_angstrom": 1.753, "share_of_its_oxygens_on_Si": 0.22, "share_of_its_oxygens_on_Hf": 0.44}, "Y": {"effective_coordination_number": 4.78, "oxygen_bond_angstrom": 2.215, "share_of_its_oxygens_on_Si": 0.3, "share_of_its_oxygens_on_Hf": 0.6}}, "Si_O_Si_bridges": 44, "oxygens_on_one_Si": 8, "O_O_bonds": 0}, "structure_from_the_learned_potentials": {"cell_angstrom": [10.5, 10.5, 29.0], "elements": "O Si O O O O Si O O O Si O O Si O O Si Si Si O O Si O O O Si Si O Si O O O Si O O Si Si O O Si O Si O Si O O O O Si Si O O Si O O Si O O Si O O O O O O O Si O O O Si O O O Hf O O O O O Hf O O Hf O O Hf O O O Hf O O O Hf O O O Hf O Hf O O O O O O O O O O O Hf O O Hf Hf Hf O O Hf O O Hf Hf Hf Hf Hf Hf Hf O O O Hf Hf Hf O O O O O O Hf O O O O Tc O O Y O O Y O Tc O O", "tags": "01001000101100110111010010110011010010011000100000010010000101110110111111221222111211221221211221211122211212222211212222212122211111112111121211111111111111", "positions_angstrom": [[7.891, 5.193, 6.609], [9.369, 1.78, 10.657], [6.822, 0.282, 8.339], [1.609, 0.13, 8.29], [1.724, 2.1, 10.513], [0.536, 1.276, 6.168], [8.693, 3.921, 7.274], [8.406, 7.182, 8.311], [3.691, 8.752, 12.857], [0.491, 7.145, 8.203], [8.816, 4.69, 10.4], [7.839, 1.72, 10.155], [2.058, 3.404, 5.66], [9.74, 7.282, 9.249], [9.684, 6.091, 10.385], [7.23, 9.017, 10.165], [4.563, 2.6, 8.548], [2.687, 7.815, 12.048], [3.541, 4.947, 13.076], [7.347, 5.034, 11.028], [5.439, 8.671, 8.042], [10.322, 9.289, 11.428], [3.94, 5.146, 5.521], [1.858, 6.798, 5.93], [2.547, 4.804, 9.831], [4.308, 0.776, 6.219], [5.917, 5.803, 11.28], [1.252, 8.698, 11.904], [6.03, 9.64, 9.193], [7.02, 7.79, 6.136], [0.818, 0.505, 17.618], [6.498, 9.766, 12.791], [7.302, 1.797, 8.605], [9.976, 8.719, 9.976], [4.41, 7.724, 5.775], [0.564, 7.515, 6.607], [1.13, 9.482, 17.299], [9.622, 7.086, 5.979], [4.414, 2.258, 5.471], [2.744, 3.397, 10.654], [9.896, 0.479, 11.62], [1.221, 1.483, 9.092], [6.127, 2.892, 8.646], [3.434, 6.524, 6.257], [5.044, 5.116, 12.481], [3.928, 3.719, 7.593], [5.436, 10.142, 5.862], [4.317, 1.161, 7.811], [8.194, 6.815, 6.73], [3.628, 3.622, 6.004], [8.135, 2.38, 7.321], [2.623, 6.355, 12.948], [0.884, 2.815, 6.589], [3.536, 6.479, 7.866], [10.13, 1.389, 9.289], [1.424, 10.497, 6.668], [8.848, 4.271, 8.834], [2.868, 0.084, 5.931], [5.616, 8.594, 6.426], [9.512, 3.359, 11.154], [0.703, 9.109, 6.349], [6.077, 7.34, 11.748], [2.812, 3.767, 12.212], [5.022, 9.722, 10.484], [10.112, 3.799, 6.5], [4.074, 2.687, 10.064], [3.502, 6.108, 9.475], [1.507, 2.741, 8.105], [5.039, 5.731, 9.904], [9.187, 8.836, 12.529], [6.201, 8.936, 11.458], [3.019, 7.304, 10.504], [8.548, 6.119, 17.506], [5.643, 1.996, 17.229], [9.941, 0.612, 22.0], [8.194, 9.996, 21.713], [7.67, 8.623, 18.366], [6.442, 9.674, 23.525], [8.192, 7.272, 21.521], [8.189, 2.023, 21.514], [9.911, 4.308, 17.394], [1.642, 8.643, 18.632], [7.276, 6.501, 15.308], [4.69, 8.527, 23.102], [9.913, 6.288, 19.897], [9.924, 0.838, 19.911], [1.19, 8.528, 23.106], [1.19, 4.75, 21.716], [5.035, 3.522, 19.469], [4.69, 9.997, 21.71], [8.19, 3.274, 23.1], [10.212, 6.34, 14.89], [8.191, 4.748, 21.713], [3.432, 4.494, 14.637], [8.358, 2.163, 19.348], [2.942, 1.981, 23.469], [2.945, 7.232, 23.478], [8.352, 9.158, 14.97], [6.441, 5.861, 22.004], [4.073, 1.395, 14.831], [1.158, 1.617, 19.174], [2.994, 7.025, 16.668], [4.688, 4.749, 21.714], [6.437, 7.233, 23.473], [6.44, 1.982, 23.467], [5.083, 5.142, 17.227], [0.816, 3.793, 16.168], [4.687, 7.274, 21.518], [2.89, 0.861, 19.909], [4.688, 2.023, 21.513], [9.937, 1.98, 23.472], [1.19, 9.998, 21.713], [2.94, 0.612, 21.998], [1.187, 7.276, 21.523], [6.564, 0.924, 19.636], [8.109, 6.994, 19.348], [8.192, 8.526, 23.104], [4.12, 2.873, 16.008], [2.939, 9.674, 23.526], [1.187, 2.025, 21.516], [4.689, 3.274, 23.099], [9.942, 9.673, 23.529], [9.938, 7.231, 23.482], [4.734, 5.353, 19.146], [9.94, 5.864, 22.007], [7.247, 1.993, 15.835], [1.189, 3.276, 23.102], [6.442, 0.61, 21.998], [2.939, 5.864, 22.006], [6.701, 10.273, 17.817], [8.191, 1.19, 17.541], [6.026, 3.502, 15.262], [2.593, 9.525, 16.463], [1.262, 6.829, 19.289], [6.916, 4.977, 16.408], [9.019, 7.361, 15.897], [6.44, 4.422, 23.527], [0.731, 5.923, 17.638], [2.861, 5.78, 19.825], [3.09, 2.434, 17.766], [6.488, 6.033, 19.854], [9.94, 4.421, 23.529], [4.535, 1.703, 19.044], [2.938, 4.422, 23.529], [5.135, 8.378, 15.993], [4.495, 7.608, 18.619], [8.478, 3.636, 16.016], [8.982, 10.209, 13.774], [10.386, 3.164, 18.945], [8.101, 1.217, 13.967], [1.612, 5.616, 15.515], [10.439, 8.668, 16.619], [4.685, 10.081, 18.042], [4.873, 9.991, 14.24], [6.526, 0.04, 15.825], [3.927, 8.415, 17.203], [7.914, 3.842, 18.481], [0.025, 0.022, 14.316]]}, "structure_after_r2SCAN": {"cell_angstrom": [10.5, 10.5, 29.0], "elements": "O Si O O O O Si O O O Si O O Si O O Si Si Si O O Si O O O Si Si O Si O O O Si O O Si Si O O Si O Si O Si O O O O Si Si O O Si O O Si O O Si O O O O O O O Si O O O Si O O O Hf O O O O O Hf O O Hf O O Hf O O O Hf O O O Hf O O O Hf O Hf O O O O O O O O O O O Hf O O Hf Hf Hf O O Hf O O Hf Hf Hf Hf Hf Hf Hf O O O Hf Hf Hf O O O O O O Hf O O O O Tc O O Y O O Y O Tc O O", "tags": "01001000101100110111010010110011010010011000100000010010000101110110111111221222111211221221211221211122211212222211212222212122211111112111121211111111111111", "positions_angstrom": [[7.891, 5.193, 6.609], [9.35, 1.806, 10.65], [6.822, 0.282, 8.339], [1.609, 0.13, 8.29], [1.726, 2.09, 10.508], [0.536, 1.276, 6.168], [8.693, 3.921, 7.274], [8.406, 7.182, 8.311], [3.618, 8.772, 12.702], [0.491, 7.145, 8.203], [8.791, 4.708, 10.398], [7.825, 1.734, 10.151], [2.058, 3.404, 5.66], [9.74, 7.282, 9.249], [9.674, 6.101, 10.389], [7.213, 9.014, 10.169], [4.563, 2.6, 8.548], [2.589, 7.833, 11.946], [3.447, 5.005, 13.011], [7.311, 5.056, 11.006], [5.439, 8.671, 8.042], [10.222, 9.291, 11.404], [3.94, 5.146, 5.521], [1.858, 6.798, 5.93], [2.522, 4.799, 9.796], [4.308, 0.776, 6.219], [5.88, 5.825, 11.275], [1.149, 8.697, 11.874], [6.03, 9.64, 9.193], [7.02, 7.79, 6.136], [0.589, 0.56, 17.328], [6.456, 9.824, 12.753], [7.302, 1.797, 8.605], [9.924, 8.742, 9.934], [4.41, 7.724, 5.775], [0.564, 7.515, 6.607], [0.916, 9.544, 16.985], [9.622, 7.086, 5.979], [4.414, 2.258, 5.471], [2.726, 3.4, 10.626], [9.805, 0.479, 11.606], [1.221, 1.483, 9.092], [6.127, 2.892, 8.646], [3.434, 6.524, 6.257], [4.967, 5.159, 12.46], [3.928, 3.719, 7.593], [5.436, 10.142, 5.862], [4.317, 1.161, 7.811], [8.194, 6.815, 6.73], [3.628, 3.622, 6.004], [8.135, 2.38, 7.321], [2.507, 6.384, 12.829], [0.884, 2.815, 6.589], [3.536, 6.479, 7.866], [10.128, 1.403, 9.294], [1.424, 10.497, 6.668], [8.848, 4.271, 8.834], [2.868, 0.084, 5.931], [5.616, 8.594, 6.426], [9.486, 3.378, 11.152], [0.703, 9.109, 6.349], [6.044, 7.359, 11.741], [2.763, 3.787, 12.173], [5.003, 9.738, 10.461], [10.112, 3.799, 6.5], [4.069, 2.698, 10.062], [3.467, 6.111, 9.455], [1.507, 2.741, 8.105], [5.0, 5.756, 9.903], [9.074, 8.828, 12.476], [6.163, 8.948, 11.446], [2.927, 7.331, 10.411], [8.28, 6.19, 17.231], [5.364, 2.034, 17.019], [9.641, 0.668, 21.692], [7.894, 10.052, 21.405], [7.365, 8.699, 18.063], [6.142, 9.73, 23.217], [7.892, 7.328, 21.213], [7.889, 2.079, 21.206], [9.639, 4.385, 17.123], [1.472, 8.69, 18.299], [7.013, 6.586, 15.041], [4.39, 8.583, 22.794], [9.624, 6.365, 19.585], [9.639, 0.89, 19.598], [0.89, 8.584, 22.798], [0.89, 4.806, 21.408], [4.832, 3.593, 19.196], [4.39, 10.053, 21.403], [7.89, 3.33, 22.792], [9.948, 6.453, 14.589], [7.891, 4.804, 21.406], [3.24, 4.596, 14.559], [8.094, 2.228, 19.062], [2.642, 2.037, 23.162], [2.645, 7.288, 23.17], [8.057, 9.302, 14.882], [6.141, 5.917, 21.697], [3.771, 1.507, 14.625], [0.895, 1.688, 18.883], [2.76, 7.074, 16.377], [4.388, 4.805, 21.406], [6.137, 7.289, 23.165], [6.14, 2.038, 23.16], [4.812, 5.182, 16.976], [0.537, 3.874, 15.889], [4.387, 7.33, 21.21], [2.594, 0.897, 19.619], [4.388, 2.079, 21.206], [9.637, 2.036, 23.165], [0.89, 10.054, 21.405], [2.64, 0.668, 21.691], [0.887, 7.332, 21.216], [6.263, 0.951, 19.366], [7.82, 7.087, 19.068], [7.892, 8.582, 22.796], [3.863, 2.954, 15.846], [2.639, 9.73, 23.218], [0.887, 2.081, 21.208], [4.389, 3.33, 22.792], [9.642, 9.729, 23.221], [9.638, 7.287, 23.174], [4.45, 5.411, 18.884], [9.64, 5.92, 21.7], [7.008, 2.096, 15.621], [0.889, 3.332, 22.794], [6.142, 0.666, 21.69], [2.639, 5.92, 21.698], [6.379, 10.345, 17.549], [7.908, 1.227, 17.284], [5.762, 3.561, 15.055], [2.334, 9.549, 16.102], [0.985, 6.912, 19.009], [6.653, 5.062, 16.159], [8.752, 7.422, 15.637], [6.14, 4.478, 23.22], [0.45, 6.01, 17.347], [2.554, 5.825, 19.512], [2.797, 2.558, 17.59], [6.219, 6.093, 19.542], [9.64, 4.477, 23.222], [4.264, 1.786, 18.85], [2.638, 4.478, 23.222], [4.925, 8.452, 15.76], [4.28, 7.648, 18.339], [8.232, 3.752, 15.702], [8.735, 10.261, 13.65], [10.074, 3.214, 18.662], [7.947, 1.323, 13.804], [1.328, 5.699, 15.249], [10.186, 8.722, 16.374], [4.339, 10.137, 17.74], [4.617, 10.129, 14.084], [6.232, 0.173, 15.563], [3.677, 8.459, 16.94], [7.617, 3.881, 18.126], [-0.24, 0.058, 14.251]]}, "run_times": ["melt and quench of 2 cells with the learned potential PET-MAD, 64 runs (158 atoms): 2,080 to 5,128 s each on 4 vCPUs (AMD EPYC, Intel Xeon).", "r²SCAN relaxation, 128 runs (158 atoms): 125 to 677 s each on 16 vCPUs (AMD EPYC, Intel Xeon).", "HSE06 single point, 3 runs (158 atoms): 720 to 1,061 s each on 16 vCPUs (AMD EPYC)."]}